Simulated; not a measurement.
{"formula": "HfV3C2As2", "space_group": "P3m1", "property": "plasma frequency and Fermi velocity", "method": {"name": "r²SCAN", "program": "The DFT code and BoltzTraP2 26.3.1", "known_error": "In our tests on 28 metals, its plasma frequencies missed the measured ones by 13% in the median and were mostly too high, most of all in the magnets Fe and FeSn, at 1.7 and 2.6 times the measured."}, "notes": ["BoltzTraP2 interpolated the bands from 216 irreducible k-points. The sums over the Fermi surface are at 300 K, without spin–orbit coupling. The plasma frequency is Drude's, unscreened. All electrons are taken to have one mean free path λ, which isn't calculated. Correlations that make electrons heavier are left out."], "values": {"plasma_frequency_eV": 3.01, "rms_fermi_velocity_1e5_m_per_s": 3.82, "resistivity_times_mean_free_path_1e-16_ohm_m2": 21.8, "lowest_plasma_frequency_eV": 2.99, "highest_plasma_frequency_eV": 3.03, "resistivity_times_mean_free_path_along_best_axis_1e-16_ohm_m2": 21.5, "resistivity_times_mean_free_path_along_worst_axis_1e-16_ohm_m2": 21.9}, "structure": {"cell": {"a": 3.192, "c": 11.534}, "sites": [["Hf", "1a", 0, 0, 0], ["V", "1a", 0, 0, 0.3246], ["V", "1b", "1/3", "2/3", 0.5001], ["V", "1b", "1/3", "2/3", 0.8021], ["C", "1c", "2/3", "1/3", 0.4132], ["C", "1c", "2/3", "1/3", 0.8901], ["As", "1a", 0, 0, 0.6517], ["As", "1b", "1/3", "2/3", 0.177]], "relaxed_in": "r²SCAN", "starting_structure": "a calculated one from the Open Quantum Materials Database"}, "ground_state": {"method": "r²SCAN", "program": "dft", "energy_above_hull_meV_per_atom": 53, "magnetic_order": "none"}, "notes_on_the_results": {"notes": ["The plasma frequency is 2.99 eV in the ab plane and 3.03 along c, with a root mean square of 3.01. On their own k-mesh, these sums have 0.30 states per eV and atom at the Fermi level.", "The resistivity times λ is 21.9 × 10⁻¹⁶ Ω m² in the ab plane and 21.5 along c, with a harmonic mean of 21.8."]}, "run_times": {"this_property": ["r²SCAN single point with band energies (8 atoms, 576 k-points, bands at 100 k-points): 21 s on 4 vCPUs (AMD EPYC).", "r²SCAN single point with band energies, 2 runs (8 atoms, 576 k-points): 12 s (bands at 216 k-points) and 14 s (bands at 320 k-points) on 16 vCPUs (AMD EPYC).", "BoltzTraP2, band interpolation and Boltzmann transport, 2 runs (8 atoms, 6 bands): 3 s (216 irreducible k-points) and 4 s (100 irreducible k-points) on 4 vCPUs (AMD EPYC).", "Together these used 8.8 vCPU-minutes."]}}